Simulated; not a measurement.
{"formula": "YIr2Si4", "space_group": "Pnma", "property": "plasma frequency and Fermi velocity", "method": {"name": "r²SCAN", "program": "The DFT code and BoltzTraP2 26.3.1", "known_error": "In our tests on 28 metals, its plasma frequencies missed the measured ones by 13% in the median and were mostly too high, most of all in the magnets Fe and FeSn, at 1.7 and 2.6 times the measured."}, "notes": ["BoltzTraP2 interpolated the bands from 616 irreducible k-points. The sums over the Fermi surface are at 300 K, without spin–orbit coupling. The plasma frequency is Drude's, unscreened. All electrons are taken to have one mean free path λ, which isn't calculated. Correlations that make electrons heavier are left out."], "values": {"plasma_frequency_eV": 3.29, "rms_fermi_velocity_1e5_m_per_s": 6.07, "resistivity_times_mean_free_path_1e-16_ohm_m2": 28.6, "lowest_plasma_frequency_eV": 1.78, "highest_plasma_frequency_eV": 4.89, "resistivity_times_mean_free_path_along_best_axis_1e-16_ohm_m2": 13.3, "resistivity_times_mean_free_path_along_worst_axis_1e-16_ohm_m2": 90.7}, "structure": {"cell": {"a": 16.529, "b": 4.105, "c": 6.462}, "sites": [["Y", "4c", 0.141, 0.25, 0.0032], ["Ir", "4c", 0.2125, 0.25, 0.4799], ["Ir", "4c", 0.4669, 0.25, 0.2481], ["Si", "4c", 0.0649, 0.25, 0.5367], ["Si", "4c", 0.3052, 0.25, 0.7766], ["Si", "4c", 0.319, 0.25, 0.1851], ["Si", "4c", 0.4675, 0.25, 0.6339]], "relaxed_in": "r²SCAN", "starting_structure": "a calculated one from the Alexandria database"}, "ground_state": {"method": "r²SCAN", "program": "dft", "energy_above_hull_meV_per_atom": 74, "magnetic_order": "none"}, "notes_on_the_results": {"notes": ["The plasma frequency is 4.89 eV along b, 2.33 along c and 1.78 along a, with a root mean square of 3.29. On their own k-mesh, these sums have 0.18 states per eV and atom at the Fermi level.", "The resistivity times λ is 13.3 × 10⁻¹⁶ Ω m² along b, 53.8 along c and 90.7 along a, with a harmonic mean of 28.6."]}, "run_times": {"this_property": ["r²SCAN single point with band energies, 7 runs (28 atoms, 100 k-points): from 18 s (bands at 240 k-points) to 2.5 min (bands at 320 k-points) on 16 vCPUs, summing to 7.4 min.", "BoltzTraP2, band interpolation and Boltzmann transport, 4 runs (28 atoms, 10 bands): from 2 s (42 irreducible k-points) to 4 s (616 irreducible k-points) on 4 vCPUs (AMD EPYC), summing to 10 s.", "Together these used 2.0 vCPU-hours."]}}